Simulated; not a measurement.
{"formula": "Sr2PtTiO6", "space_group": "I4/m", "property": "elastic stiffness", "method": {"name": "r²SCAN, from the stresses under small strains with the atoms relaxed, at 0 K", "program": "dft", "known_error": "In our tests of r²SCAN on semiconductors and insulators without moments, the bulk modulus was typically 6% from the measured one (167 crystals), and the shear modulus 4%, mostly too high (57)."}, "notes": ["The values leave out spin–orbit coupling.", "The remaining notes are on the crystal's structure and ground state.", "In our tests on compounds of Rh, Ir, Pd, Pt or Au with oxygen or a halogen, the gap in r²SCAN was typically 30 to 50% narrower than HSE06's, which may itself be too wide.", "With spin–orbit coupling a gap in r²SCAN is usually too narrow, so it needn't be nearer the real one than the gap without."], "caution": "Some of these results are doubtful; see the notes after them.", "structure": {"cell": {"a": 5.528, "c": 7.913}, "sites": [["Sr", "4d", 0, 0.5, 0.25], ["Pt", "2a", 0, 0, 0], ["Ti", "2b", 0, 0, 0.5], ["O", "4e", 0, 0, 0.2531], ["O", "8h", 0.2193, 0.2879, 0]], "relaxed_in": "r²SCAN", "starting_structure": "a calculated one, made by putting other elements into a structure from the Materials Project or the Crystallography Open Database and relaxing it with the learned potential PET-OMat"}, "values": {"bulk_modulus_GPa": null, "shear_modulus_GPa": null, "young_modulus_GPa": null, "poisson_ratio": null, "elastically_stable": null, "elastic_constants_GPa": null, "density_g_per_cm3": 7.06}, "ground_state": {"method": "r²SCAN", "program": "dft", "energy_above_hull_meV_per_atom": 0, "magnetic_order": "none"}, "notes_on_the_results": {"notes": ["A strain of about 1% moves atoms by up to 0.25 Å, too far for the stresses to be taken as linear in it, so there are no reliable elastic constants. The crystal is very soft along that motion, or unstable. Atoms of the site O2, counting that element's sites in the structure's order, move furthest, one of them roughly along [10−2], under the strain ε₃ = −1%, ε₄ = −1.5%, ε₆ = −1.5% (x along a and y in the plane of a and b).", "A linear fit to the stresses all the same gives, in GPa, C₁₁ = 296, C₁₂ = 129, C₁₃ = 144, C₃₃ = 266, C₄₄ = 37.9, C₆₆ = 85.5, C₁₆ = −4.1 (atoms relaxed under strains of about 1%, x along a and y in the plane of a and b). Hill's mean of those gives a bulk modulus of 188 GPa and a shear modulus of 57.9 GPa. These numbers may be far off, and don't count as results."]}, "run_times": {"this_property": ["r²SCAN relaxation in a fixed cell for the elastic constants, 4 runs (10 atoms, 144 k-points): from 9 s (4 steps) to 18 s (6 steps) on 16 vCPUs (AMD EPYC), summing to 52 s."]}}